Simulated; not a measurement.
{"formula": "Zr2SeS3", "space_group": "C2/m", "property": "spin–orbit splittings at the band edges", "method": {"name": "r²SCAN with spin–orbit coupling", "program": "dft", "known_error": "In our tests on 11 semiconductors with no atom heavier than tellurium, r²SCAN's split-off energies were typically 5% under the measured ones (in Carrier and Wei, arXiv:cond-mat/0403409), while its gaps are usually too narrow, and its spin splittings have had only one test against measurement (Sakano et al., arXiv:1205.3005)."}, "notes": ["The bands, and so the gap, were made self-consistent with spin–orbit coupling, with no atom moved.", "The crystal has an inversion, which with time reversal keeps every level twofold, so no band's spins are split.", "Coordinates of k are in the reciprocal axes of the conventional cell."], "caution": "The crystal's structure or ground state is in some doubt; see the notes after the results.", "structure": {"cell": {"a": 16.075, "b": 3.707, "c": 12.832, "beta": 130.54}, "sites": [["Zr", "4i", 0.2457, 0, 0.1206], ["Zr", "4i", 0.2528, 0, 0.626], ["Se", "4i", 0.1209, 0, 0.6865], ["S", "4i", 0.1314, 0, 0.1949], ["S", "4i", 0.3677, 0, 0.0549], ["S", "4i", 0.3662, 0, 0.5518]], "relaxed_in": "r²SCAN+rVV10", "starting_structure": "a calculated one from the Alexandria database"}, "values": {"r²SCAN_gap_without_the_coupling_eV": 0.94, "r²SCAN_gap_with_the_coupling_eV": 0.87, "valence_top_at": "Γ", "conduction_bottom_at": "zone-boundary point k = (0.5, 0.5, 0)", "valence_split_off_energy_eV": 0.25, "valence_spin_splitting_meV": 0, "valence_spin_splitting_coefficient_α_eV_Å": 0, "conduction_spin_splitting_meV": 0, "conduction_spin_splitting_coefficient_α_eV_Å": 0}, "ground_state": {"method": "r²SCAN+rVV10", "program": "dft", "energy_above_hull_meV_per_atom": 10, "magnetic_order": "none"}, "notes_on_the_results": {"notes": ["Without the coupling, the valence edge at Γ has three levels within 105 meV. With it, the second pair of levels there lies 79 meV lower than the first, and the third 297 meV lower. That fits one threefold level which the crystal field has split, with a split-off energy of 246 meV, though the levels' orbitals weren't examined.", "Without the coupling, the conduction edge isn't a threefold level that lies clear of the other bands, so it gets no split-off energy.", "The remaining notes are on the crystal's structure and ground state.", "At its size, the gap in r²SCAN+rVV10 is typically 20 to 40% too narrow, by our tests, and can be under half the real one."]}, "run_times": {"this_property": ["r²SCAN single point, 2 runs (12 atoms): 14 s (36 k-points) and 24 s (135 k-points) on 4 vCPUs (AMD EPYC).", "r²SCAN single point with band energies, 2 runs (12 atoms, 80 k-points): 9 s (bands at 69 k-points) and 15 s (bands at 157 k-points) on 16 vCPUs (AMD EPYC).", "r²SCAN+SOC single point with band energies (12 atoms, 60 k-points, with a search for the band edges over many further k-points): 17 s on 16 vCPUs (AMD EPYC).", "Together these used 13 vCPU-minutes."]}}